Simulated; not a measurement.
{"formula": "SrAlB3O7", "space_group": "Cmme", "property": "large polarons", "method": {"name": "r²SCAN, by Fröhlich's model and Feynman's solution of it, from the band masses, the Born charges and the vibrations at Γ", "program": "dft", "known_error": "In our tests on six simple semiconductors and halides, the electrons' coupling lay within 20% of the value that follows from measurements in five (listed by Devreese, arXiv:cond-mat/0004497) and was half of it in CuCl (whose measured phonon we took from memory), and holes, edges of d or f bands and compounds of Pb, Bi or Po weren't tested."}, "notes": ["Masses are in electron masses, at the polar phonons' energy from each band edge, and α is the Fröhlich coupling. The model leaves out short-range forces, which can trap a carrier whatever its α.", "Here k is in the reciprocal vectors of the cell that is given.", "The remaining notes are on the crystal's structure and ground state.", "The gap in r²SCAN is typically 20 to 30% too narrow, by our tests."], "structure": {"cell": {"a": 8.089, "b": 11.849, "c": 4.41}, "sites": [["Sr", "4e", 0.25, 0.25, 0], ["Al", "4c", 0, 0, 0], ["B", "4b", 0.25, 0, 0.5], ["B", "8m", 0, 0.1353, 0.4629], ["O", "4g", 0, 0.25, 0.3462], ["O", "8m", 0, 0.1282, 0.7779], ["O", "16o", 0.145, 0.072, 0.304]], "relaxed_in": "r²SCAN", "starting_structure": "a guess, made by putting other elements into another crystal's structure, and relaxing or resizing it with learned potentials"}, "values": {"electron_frohlich_coupling": 2.55, "electron_polaron_binding_meV": 233, "electron_polaron_mass_m_e": 1.4, "hole_frohlich_coupling": 4.27, "hole_polaron_binding_meV": 401, "hole_polaron_mass_m_e": null, "mean_longitudinal_polar_phonon_meV": 88}, "ground_state": {"method": "r²SCAN", "program": "dft", "energy_above_hull_meV_per_atom": 0, "magnetic_order": "none"}, "notes_on_the_results": {"notes": ["ε∞ is 3.01 and ε₀ is 8.89, and 1/ε∞ − 1/ε₀, as a mean over directions, is 0.219. The longitudinal polar modes that screen most lie between 26 and 164 meV. One mean stands for them only roughly.", "Electrons, at Γ: the conductivity mass is 0.80, and α uses ⟨√m⟩² = 0.79. Summed over the polar modes, α is 2.55, and with a mean phonon of 88 meV the length √(ħ/2mω) is 7.4 Å. The polaron is bound by 233 meV, and its mass is 1.4.", "Holes, at Γ: the conductivity mass is 1.9, and α uses ⟨√m⟩² = 2.2. Summed over the polar modes, α is 4.27, and with a mean phonon of 88 meV the length √(ħ/2mω) is 4.4 Å. The polaron is bound by 401 meV, and its mass is 8.5. With the band's anisotropy, the coupling adds to the polaron's mass, to first order, as α = 6.25 would in a round band. By direction and band, the masses run from about 0.57 to 7.0 or more, so one mass stands for them only roughly. The polaron's mass counts as no value, since at so strong a coupling it rises steeply with any error in α, and the carrier may trap itself. Another valley at a point near k = (0, 0.47, 0.5), 0.09 eV further from the gap, is left out.", "Each band within 0.12 eV of an edge is calculated out to 0.4 Å⁻¹ from it, and interpolated smoothly between the calculated directions. The conductivity mass is from the carriers' mean squared speed in those bands, by Boltzmann's weights. Their kT is set to two fifths of the phonons' energy, so that a parabolic band's current would be carried at that energy.", "For the coupling and the range of masses, a band is taken as a parabola in each direction, which understates α and the polaron's mass where it flattens further out. Where it doesn't reach the phonons' energy, the parabola is fitted where it comes nearest to that, and is rough. In the coupling, a split-off band counts by its Boltzmann factor at 300 K, or is left out if it's over 0.04 eV away and flat in some direction. A polaron's mass is the conductivity mass times the factor that Feynman's whole solution gives for the ellipsoid that best fits its band."]}, "run_times": {"this_property": ["r²SCAN DFPT Γ-point phonons, permittivity and Born charges with their ground state (24 atoms, 54 k-points, further k-points of its own for the field's response): 35 s on 16 vCPUs (AMD EPYC).", "r²SCAN single point with band energies (24 atoms, 54 k-points, bands at 56 k-points): 8 s on 16 vCPUs (AMD EPYC).", "r²SCAN single point with band energies, 3 runs (24 atoms, 54 k-points): from 12 s (bands at 15 k-points) to 14 s (bands at 18 k-points) on 4 vCPUs (AMD EPYC), summing to 39 s.", "Together these used 14 vCPU-minutes."]}}